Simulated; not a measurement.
{"formula": "KAgP2O6", "space_group": "P2_1/c", "property": "spin–orbit splittings at the band edges", "method": {"name": "r²SCAN with spin–orbit coupling", "program": "dft", "known_error": "In our tests on 11 semiconductors with no atom heavier than tellurium, r²SCAN's split-off energies were typically 5% under the measured ones (in Carrier and Wei, arXiv:cond-mat/0403409), while its gaps are usually too narrow, and its spin splittings have had only one test against measurement (Sakano et al., arXiv:1205.3005)."}, "notes": ["The bands, and so the gap, were made self-consistent with spin–orbit coupling, with no atom moved.", "The crystal has an inversion, which with time reversal keeps every level twofold, so no band's spins are split.", "The remaining notes are on the crystal's structure and ground state.", "r²SCAN puts Cu's and Ag's filled d levels too high, so such a compound's gap is typically 0.8 to 1.5 eV too narrow, and can close."], "structure": {"cell": {"a": 6.007, "b": 13.156, "c": 7.502, "beta": 94.71}, "sites": [["K", "4e", 0.2047, 0.1715, 0.2689], ["Ag", "4e", 0.311, 0.0264, 0.6925], ["P", "4e", 0.187, 0.6313, 0.8505], ["P", "4e", 0.3498, 0.674, 0.4953], ["O", "4e", 0.0393, 0.1518, 0.5898], ["O", "4e", 0.177, 0.6718, 0.6478], ["O", "4e", 0.2369, 0.6245, 0.3339], ["O", "4e", 0.2849, 0.527, 0.8631], ["O", "4e", 0.3675, 0.7051, 0.9559], ["O", "4e", 0.4206, 0.1449, 0.9341]], "relaxed_in": "r²SCAN", "starting_structure": "a measured one from the Crystallography Open Database"}, "values": {"r²SCAN_gap_without_the_coupling_eV": 3.4, "r²SCAN_gap_with_the_coupling_eV": 3.35, "valence_top_at": "Γ", "conduction_bottom_at": "Γ", "valence_spin_splitting_meV": 0, "valence_spin_splitting_coefficient_α_eV_Å": 0, "conduction_spin_splitting_meV": 0, "conduction_spin_splitting_coefficient_α_eV_Å": 0}, "ground_state": {"method": "r²SCAN", "program": "dft", "energy_above_hull_meV_per_atom": 0, "magnetic_order": "none"}, "notes_on_the_results": {"notes": ["Without the coupling, neither edge is a threefold level that lies clear of the other bands, so no split-off energy is given."]}, "run_times": {"this_property": ["r²SCAN+SOC single point with band energies (40 atoms, 18 k-points, with a search for the band edges over many further k-points): 44 s on 16 vCPUs (AMD EPYC)."]}}